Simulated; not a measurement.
{"formula": "FrCoS2", "space_group": "Immm", "property": "relaxed structure and formation energy", "method": {"name": "r²SCAN+rVV10", "program": "dft", "known_error": "On compounds with a large volume per atom in our tests, it missed measured formation enthalpies by 0.06 eV per atom and volumes by 1.7% on average."}, "notes": ["DFT took every step of the relaxation. No distortion of lower symmetry was looked for, except any that an order of spins or orbitals brings, so the crystal may be unstable against one.", "The values with spin–orbit coupling rest on a further run, with no atom moved and the spins started along c. All the others leave it out.", "The hull is built from a list of measured and predicted phases of these elements, in the same method. Most of those were relaxed by a learned potential and then loosely by DFT, which in a few left the potential's cell as it was.", "The states at the Fermi level are averaged over about 0.1 eV.", "A label such as S1 counts that element's sites, in the structure's order.", "Our list of phases has no other structure of this formula, so none was compared.", "Nearly all the compounds of Fr from which the hull is built are copies of like elements' compounds, so a missing competing phase is likelier than usual.", "Francium has no stable isotope, so this crystal is radioactive.", "Without a U, r²SCAN+rVV10 can turn an insulating sulfide or selenide with moments into a metal, as r²SCAN did GaV₄S₈ in our tests, though most such metals had no gap in HSE06 either.", "r²SCAN+rVV10 can give a metal moments that are too large, or that the real one lacks, and can choose the wrong order."], "caution": "Some of these results are doubtful; see the notes after them.", "structure": {"cell": {"a": 5.376, "b": 7.142, "c": 11.936}, "sites": [["Fr", "4i", 0, 0, 0.3291], ["Co", "4e", 0.248, 0, 0], ["S", "4g", 0, 0.2414, 0], ["S", "4j", 0.5, 0, 0.1438]], "relaxed_in": "r²SCAN+rVV10", "before_relaxation": {"source": "a guess, made by putting other elements into another crystal's structure, with its cell estimated from like compounds, by learned potentials and a fit to DFT's volumes", "space_group": "Immm", "cell": {"a": 5.368, "b": 7.197, "c": 12.566}, "sites": [["Fr", "4i", 0, 0, 0.3302], ["Co", "4e", 0.2468, 0, 0], ["S", "4g", 0, 0.2459, 0], ["S", "4j", 0.5, 0, 0.1401]]}}, "values": {"formation_energy_eV_per_atom": -0.833, "energy_above_hull_meV_per_atom": 3, "band_gap_eV": 0.0, "states_at_fermi_level_per_eV_per_atom": 0.27, "unenhanced_sommerfeld_coefficient_mJ_per_K2_per_mol_of_atoms": 0.63, "density_g_per_cm3": 5.02, "volume_Å3_per_atom": 28.65, "magnetic_order": "ferrimagnetic", "kind_of_order_is_decided_in_this_method": true, "net_moment_μB_per_formula_unit": 0.59, "formation_energy_with_spin_orbit_eV_per_atom": -0.835, "band_gap_with_spin_orbit_eV": 0.0, "states_at_fermi_level_with_spin_orbit_per_eV_per_atom": 0.27, "dimensions_of_bonding": 3, "is_polar": false, "nearest_neighbours_Å": {"Co–S": 2.18, "Fr–S": 3.48}, "neighbours": {"Fr": "8 S (2 at 3.48, 2 at 3.59 and 4 at 3.85 Å) [2 more S at 4.29 Å]", "Co": "4 S (2 at 2.18 and 2 at 2.19 Å) and 2 Co at 2.67 and 2.71 Å [CoS₄ tetrahedron, angles 103 to 112°]", "S1": "2 Co at 2.18 Å (75° apart) and 4 Fr at 3.85 Å", "S2": "2 Co at 2.19 Å (77° apart) and 4 Fr (2 at 3.48 and 2 at 3.59 Å)"}, "lowest_mixture_of_other_formulas": [{"formula": "Fr2Co3S4", "space_group": "Ibam", "share_of_atoms": 0.625, "formation_energy_eV_per_atom": -0.824, "structure_is_by_analogy": true}, {"formula": "Fr2S3", "space_group": "Cmc2_1", "share_of_atoms": 0.278, "formation_energy_eV_per_atom": -0.96, "structure_is_by_analogy": true}, {"formula": "Co3S4", "space_group": "Fd-3m", "share_of_atoms": 0.097, "formation_energy_eV_per_atom": -0.559, "structure_is_from": "the Materials Project"}], "energy_above_that_mixture_meV_per_atom": 3}, "notes_on_the_results": {"notes": ["Through its 4 S, Co shares edges with 2 Co. That count leaves out Fr.", "The formation energy is relative to bcc Fr (a calculated form, as the solid has never been made), ferromagnetic fcc Co (lower in r²SCAN+rVV10 than its usual form) and orthorhombic S₈.", "The relaxed crystal is itself among the listed phases, one built by analogy with a form of CsFeS₂.", "In its magnetic order, a distortion shifts atoms by up to 0.01 Å, which is averaged out in the structure that is given.", "It has no gap, as the valence and conduction bands overlap, by at least 0.60 eV.", "With spin–orbit coupling it has no gap, as the valence and conduction bands, of both spins together, overlap by at least 0.53 eV. Without it there is none, as they overlap by at least 0.59 eV. The two overlaps come from different k-points, so a change in them needn't all be the coupling's."]}, "run_times": {"relaxation_and_ground_state": ["r²SCAN+rVV10 single point, 5 runs (8 atoms): from 20 s (135 k-points, light settings) to 92 s (135 k-points, spin-polarised, light settings) on 4 vCPUs (Intel Xeon), summing to 4.3 min.", "r²SCAN+rVV10 single point, 16 runs (spin-polarised): from 10 s (8 atoms, 240 k-points, light settings) to 3.2 min (16 atoms, 80 k-points, light settings) on 16 vCPUs, summing to 14 min.", "r²SCAN+rVV10 relaxation, 8 runs: from 1.7 min (16 atoms, 105 k-points, spin-polarised, 5 steps) to 5.1 min (16 atoms, 108 k-points, spin-polarised, 9 steps) on 16 vCPUs, summing to 23 min.", "r²SCAN+rVV10 single point with band energies, 2 runs (16 atoms, 180 k-points, spin-polarised): 64 s (bands at 18 k-points) and 1.9 min (bands at 108 k-points) on 16 vCPUs (Intel Xeon).", "r²SCAN+rVV10 single point with density of states (16 atoms, 64 k-points, 512-point k-mesh for the density of states, spin-polarised): 1.9 min on 16 vCPUs (Intel Xeon).", "r²SCAN+rVV10+SOC single point with density of states (16 atoms, 64 k-points, 512-point k-mesh for the density of states): 6.3 min on 16 vCPUs (AMD EPYC).", "r²SCAN+rVV10+SOC single point with band energies (16 atoms, 64 k-points, bands at 16 k-points): 3.4 min on 16 vCPUs (AMD EPYC).", "Together these used 14 vCPU-hours."]}}